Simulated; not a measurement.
{"formula": "Au(SeO3)Cl", "space_group": "P-1", "property": "point defect", "of": {"defect": "S on O's site", "site": ["O", "2i", 0.0864, 0.0043, 0.6831]}, "method": {"name": "r²SCAN+rVV10 supercell at one k-point, searched from several starting structures in PBEsol, corrected for its size, and set against HSE06's band edges", "program": "VASP 6.6.1, with our DFT code for the band edges and the permittivity, and pydefect 0.10.1 for the correction"}, "notes": ["The remaining notes are on the crystal's structure and ground state.", "In our tests on compounds of Rh, Ir, Pd, Pt or Au with oxygen or a halogen, the gap in r²SCAN+rVV10 was typically 30 to 50% narrower than HSE06's, which may itself be too wide."], "caution": "Some of these results are doubtful; see the notes after them.", "structure": {"cell": {"a": 4.171, "b": 9.725, "c": 10.543, "alpha": 80.25, "beta": 87.65, "gamma": 86.92}, "sites": [["Au", "1a", 0, 0, 0], ["Au", "1b", 0, 0, 0.5], ["Au", "2i", 0.003, 0.5801, 0.1864], ["Se", "2i", 0.2212, 0.7134, 0.8982], ["Se", "2i", 0.3072, 0.1337, 0.7263], ["Cl", "2i", 0.2719, 0.1992, 0.432], ["Cl", "2i", 0.357, 0.497, 0.654], ["O", "2i", 0.0288, 0.7628, 0.2457], ["O", "2i", 0.0864, 0.0043, 0.6831], ["O", "2i", 0.0695, 0.3982, 0.1261], ["O", "2i", 0.0886, 0.1706, 0.0699], ["O", "2i", 0.3447, 0.6468, 0.0502], ["O", "2i", 0.3766, 0.0459, 0.8788]], "relaxed_in": "r²SCAN+rVV10", "starting_structure": "a measured one from the Crystallography Open Database"}, "values": {"host_band_gap_eV": 2.75, "stable_charges": [2, 1, 0], "transition_levels": [{"charges": "+2/+1", "above_valence_band_eV": 0.04, "below_conduction_band_eV": 2.72}, {"charges": "+1/0", "above_valence_band_eV": 0.58, "below_conduction_band_eV": 2.18}], "formation_energy_with_fermi_level_at_valence_band_top_eV": {"+2": 3.97, "+1": 4.01, "0": 4.59}, "formation_energy_with_fermi_level_in_mid_gap_eV": 4.59, "growth_for_these_energies": {"chemical_potentials_from_elements_at_0_K_eV": {"S": -3.6, "O": -0.52}, "in_equilibrium_with": ["elemental Au", "solid AuCl₂ from the Materials Project", "solid SeO₂ from the Materials Project", "solid AuSO₄ from the Materials Project"]}, "unpaired_electrons": {"+2": 0, "+1": 1, "0": 0}, "capture_of_a_carrier": {"charge_before": 1, "captures": "electron", "zero_phonon_line_eV": 2.18, "relaxation_energy_eV": 0.66, "mean_phonon_energy_meV": 35, "huang_rhys_factor": null, "classical_barrier_to_nonradiative_capture_eV": 0.88, "emission_peak_if_radiative_eV": 1.52, "emission_width_at_300_K_eV": 0.46}}, "ground_state": {"method": "r²SCAN+rVV10", "program": "our DFT code", "energy_above_hull_meV_per_atom": 0, "magnetic_order": "none"}, "notes_on_the_results": {"notes": ["Charges from +2 to −2 were calculated, in a supercell of 72 atoms whose images lie 10.8 Å apart. There, at one mean-value k-point, away from Γ, VASP relaxed 19 defect structures with PBEsol, and then, with r²SCAN+rVV10, the best at each charge that the defect held. A relaxation stops, often at its first step in the second functional, once it is predicted to gain under 4 meV more in the first or 8 meV in the second, and that gain is counted. One that runs out of steps may have up to 50 meV left. The size correction (after Kumagai and Oba) uses a static permittivity of 4.0 to 8.3 by axis. Of three sites it is on the one that is lowest at a charge of 0, by 0.11 and 0.19 eV in PBEsol. Its other charges were started only there, and on another site its levels may differ. Of the six sites that O has, only three were calculated.", "Aligned by the mean electrostatic potential, HSE06's valence-band top lies 0.65 eV below r²SCAN+rVV10's, and its conduction-band bottom 0.46 eV above r²SCAN+rVV10's, whose gap is 1.65 eV with the supercell's settings. These values leave out spin–orbit coupling, which hardly changes the ground state's gap. Unless it is said below, a deep level stays put while those edges move, so its depth changes by that edge's shift.", "At a charge of 0, it has 1 Se at 2.21 Å and 1 Au at 2.23 Å, where O had 1 Se at 1.73 Å and 1 Au at 1.99 Å, and lies 0.5 Å off the site. At a charge of +1, with one unpaired electron and 49% of the atoms' spin on one S, it has 1 Au at 2.21 Å and 1 Se at 2.31 Å, where O had 1 Se at 1.73 Å and 1 Au at 1.99 Å, and lies 0.6 Å off the site. At a charge of +2, it has 1 Cl at 2.12 Å and 1 Au at 2.26 Å, where O had 1 Se at 1.73 Å and 1 Au at 1.99 Å (of which 1 Se is now 2.75 Å away), and lies 1.3 Å off the site.", "By these energies the crystal can't form from Cl₂ and O₂ at 1000 K and 1 bar (−1.20 eV for Cl and −1.10 eV for O), so the growth that needs the least of those gases is taken, whether or not it is the best.", "At a charge of +1 the defect can capture an electron from the conduction-band bottom, which frees 2.18 eV. The atoms then move, by 6.4 amu^½ Å in mass-weighted distance, and give 0.66 eV to phonons, so the emission peaks at 1.52 eV. Of that relaxation, 0.10 eV is the correction for the cell's size, mostly for the ions' polarisation beyond it. The motion and its forces are only those within the cell. By the forces that set off that motion, the phonons' mean energy is 35 meV, and so the Huang–Rhys factor is 19. That makes the band 0.36 eV wide at half its height in the cold, and 0.46 eV at 300 K. The two states' parabolas cross 0.88 eV up, which is the classical barrier to capture without light. Any error in HSE06's gap passes into these energies. Stiff modes rule the phonons' mean energy, and far softer ones the atoms' motion, so that Huang–Rhys factor can't be trusted. In our tests in GaN, this method's emission peaks were 0.15 to 0.9 eV too low.", "That near the valence-band top, and at so high a charge, (+2/+1) may not lie in the gap at all, given the error of the correction for the cell's size.", "The supercell's shape and volume were held, and the strain around this S reaches its images, so the formation energies may be too high or too low.", "The level (+2/+1) lies inside r²SCAN's own valence band, and would leave the gap if it moved with that edge to HSE06's. The level (+1/0) lies inside r²SCAN's own valence band, and would leave the gap if it moved with that edge to HSE06's. An electron that might trap itself beside it wasn't sought. Only the nearest neighbours are listed, so longer bonds may be left out. HSE06 often makes so wide a gap too narrow, by a few tenths of an eV or, in the widest, by over 2 eV, so levels may lie further from one edge or both than is given, and one just inside the true gap may be missed. The edges' error also passes into the formation energies of charged states, and of those with a shallow or localised carrier."], "on_the_method": {"known_error": "This sort of defect wasn't checked systematically, but donors' levels deeper than 0.1 eV were 0.4 eV from measured ones on average, and anion vacancies' 0.6 eV; formation energies were 0.5 eV off for Schottky and Frenkel pairs, nearly all in halides, and a like calculation of neutral oxygen vacancies was 0.8 eV off."}}, "run_times": {"this_property": ["Our DFT code, r²SCAN single point (24 atoms, 24 k-points): 25 s on 4 vCPUs (AMD EPYC).", "Our DFT code, r²SCAN single point (24 atoms, 96 k-points): 20 s on 16 vCPUs (AMD EPYC).", "Our DFT code, r²SCAN single point with band energies, 3 runs (24 atoms, 24 k-points): from 13 s (bands at 30 k-points) to 21 s (bands at 109 k-points) on 16 vCPUs (AMD EPYC), summing to 54 s.", "Our DFT code, HSE06 single point with band energies (24 atoms, 24 k-points, bands at 1 k-point): 4.6 min on 16 vCPUs (Intel Xeon).", "Our DFT code, r²SCAN single point with band energies (24 atoms, 56 k-points, bands at 4 k-points): 14 s on 16 vCPUs (Intel Xeon).", "Our DFT code, r²SCAN DFPT Γ-point phonons, permittivity and Born charges with their ground state (24 atoms, 40 k-points, further k-points of its own for the field's response): 4.0 min on 16 vCPUs (Intel Xeon).", "pydefect, finite-size charge corrections, 21 runs: 2 to 6 s each on 4 vCPUs, summing to 58 s.", "Its runs, timed or not, include those on the perfect crystal, and any on an element, but not those behind its hull of competing phases."]}}